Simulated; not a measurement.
{"formula": "Na3YPa2Te6", "space_group": "C2/m", "property": "relaxed structure and formation energy", "method": {"name": "r²SCAN+rVV10", "program": "dft", "known_error": "On compounds of Pa to Cm in our tests, with or without rVV10, it missed over 50 measured formation enthalpies by 0.07 to 0.08 eV per atom and 147 volumes by 2.2% on average. Its competing phases and elements may have used any of our builds. Put on one zero, their energies agreed within 0.13 meV per atom in nine of ten, but about one magnetic run in fifty ended in another state."}, "notes": ["A learned potential took the relaxation's first steps, and DFT finished it. No distortion of lower symmetry was looked for, except any that an order of spins or orbitals brings, so the crystal may be unstable against one.", "The values with spin–orbit coupling rest on a further run, with no atom moved and the spins started along c. All the others leave it out. With Pa to Cm we haven't tested the coupling's effect on the formation energy against measurement, and it can differ much between functionals and between programs.", "The hull is built from a list of measured and predicted phases of these elements, in the same method. Most of those were relaxed by a learned potential and then loosely by DFT, which in a few left the potential's cell as it was.", "In our tests the cohesive energies of 22 transition metals missed by 0.4 eV per atom on average, and a compound carries its elements' errors in proportion.", "In our tests the cohesive energies of Th to Cm missed by up to 1 eV per atom.", "The states at the Fermi level are averaged over about 0.1 eV.", "A label such as Na1 counts that element's sites, in the structure's order.", "The formation energy is relative to bcc Na, hcp Y (ferromagnetic in r²SCAN+rVV10, unlike the real metal; the moments lower that metal by about 40 meV per Y atom), tetragonal Pa and trigonal Te.", "Our list of phases has no other structure of this formula, so none was compared.", "Few compounds of Pa have been made, so a missing competing phase is likelier than usual.", "A partly filled 5f shell has several states in r²SCAN, and a calculation can end in one that is up to 0.1 eV per atom above the lowest, with another gap and another ranking of the magnetic orders. In our tests, r²SCAN's volumes for metals with moments on uranium, plutonium or americium ran from 6% too small to 15% too large.", "Protactinium has no stable isotope, so this crystal is radioactive.", "DFT can miss strong correlation in the 5f bands of protactinium, so the real states at the Fermi level may be quite different.", "r²SCAN+rVV10 can give a metal moments that are too large, or that the real one lacks, and can choose the wrong order."], "caution": "Some of these results are doubtful; see the notes after them.", "structure": {"cell": {"a": 7.552, "b": 13.076, "c": 8.004, "beta": 108.3}, "sites": [["Na", "2a", 0, 0, 0], ["Na", "4g", 0, 0.333, 0], ["Y", "2d", 0, 0.5, 0.5], ["Pa", "4h", 0, 0.1673, 0.5], ["Te", "4i", 0.2506, 0, 0.7411], ["Te", "8j", 0.2457, 0.3354, 0.7424]], "relaxed_in": "r²SCAN+rVV10", "before_relaxation": {"source": "a calculated one from the Alexandria database", "space_group": "C2/m", "cell": {"a": 7.548, "b": 13.074, "c": 8.156, "beta": 107.96}, "sites": [["Na", "2a", 0, 0, 0], ["Na", "4g", 0, 0.3342, 0], ["Y", "2d", 0, 0.5, 0.5], ["Pa", "4h", 0, 0.1667, 0.5], ["Te", "4i", 0.2474, 0, 0.7377], ["Te", "8j", 0.2453, 0.334, 0.738]]}}, "values": {"formation_energy_eV_per_atom": -1.215, "energy_above_hull_meV_per_atom": 31, "cohesive_energy_eV_per_atom": 4.26, "band_gap_eV": 0.0, "states_at_fermi_level_per_eV_per_atom": 0.54, "unenhanced_sommerfeld_coefficient_mJ_per_K2_per_mol_of_atoms": 1.28, "density_g_per_cm3": 6.13, "volume_Å3_per_atom": 31.27, "magnetic_order": "antiferromagnetic", "kind_of_order_is_decided_in_this_method": true, "net_moment_μB_per_formula_unit": 0.0, "formation_energy_with_spin_orbit_eV_per_atom": -1.208, "band_gap_with_spin_orbit_eV": 0.0, "states_at_fermi_level_with_spin_orbit_per_eV_per_atom": 0.54, "dimensions_of_bonding": 3, "is_polar": false, "nearest_neighbours_Å": {"Y–Te": 3.09, "Pa–Te": 3.13, "Na–Te": 3.18}, "neighbours": {"Na1": "6 Te (4 at 3.18 and 2 at 3.22 Å) [NaTe₆ octahedron, angles 85 to 95°]", "Na2": "6 Te (2 at 3.18, 2 at 3.19 and 2 at 3.21 Å) [NaTe₆ octahedron, angles 85 to 94°]", "Y": "6 Te at 3.09 Å [YTe₆ octahedron]", "Pa": "6 Te at 3.13 Å [PaTe₆ octahedron]", "Te1": "1 Y at 3.09 Å, 2 Pa at 3.13 Å and 3 Na (2 at 3.19 and 1 at 3.22 Å)", "Te2": "1 Y at 3.09 Å, 2 Pa at 3.13 Å and 3 Na (2 at 3.18 and 1 at 3.21 Å)"}, "lowest_mixture_of_other_formulas": [{"formula": "Na2PaTe3", "space_group": "C2/m", "share_of_atoms": 0.5, "formation_energy_eV_per_atom": -1.164, "structure_is_from": "Alexandria"}, {"formula": "NaYTe2", "space_group": "R-3m", "share_of_atoms": 0.333, "formation_energy_eV_per_atom": -1.577, "structure_is_by_analogy": true}, {"formula": "Pa7Te12", "space_group": "P-6", "share_of_atoms": 0.123, "formation_energy_eV_per_atom": -1.039, "structure_is_by_analogy": true}, {"formula": "Pa7Te", "space_group": "Fm-3m", "share_of_atoms": 0.043, "formation_energy_eV_per_atom": -0.245, "structure_is_from": "Alexandria"}], "energy_above_that_mixture_meV_per_atom": 31}, "notes_on_the_results": {"notes": ["Through its 6 Te, each Na shares edges with 6 Na, 2 Y and 4 Pa, and corners with 2 Y and 4 Pa. Through its 6 Te, Y shares edges with 6 Na and 6 Pa, and corners with 6 Na. Through its 6 Te, Pa shares edges with 6 Na, 3 Y and 3 Pa, and corners with 6 Na.", "The moments on protactinium are the spins alone, without the orbital moment, which opposes the spin and is usually as large or larger. The real moments on protactinium, and their order, may be quite different, and in many such metals they vanish."]}, "run_times": {"relaxation_and_ground_state": ["The learned potential PET-MAD, first guess at the structure, which DFT may not use (12 atoms): 11 s on 4 vCPUs (AMD EPYC).", "r²SCAN+rVV10 single point (12 atoms, 3×3×3 k-mesh, spin-polarised): 55 s on 4 vCPUs (Intel Xeon).", "r²SCAN+rVV10 single point, 20 runs: from 7 s (12 atoms, 100 k-points, light settings) to 7.1 min (24 atoms, 144 k-points, spin-polarised) on 16 vCPUs (Intel Xeon), summing to 21 min.", "r²SCAN+rVV10 relaxation, 2 runs (spin-polarised): 52 s (12 atoms, 5×5×5 k-mesh, 5 steps) and 4.5 min (24 atoms, 60 k-points, 7 steps) on 16 vCPUs (Intel Xeon).", "r²SCAN+rVV10 single point with band energies (24 atoms, 144 k-points, bands at 108 k-points, spin-polarised): 2.5 min on 16 vCPUs (Intel Xeon).", "r²SCAN+rVV10 single point with density of states (24 atoms, 30 k-points, 240-point k-mesh for the density of states, spin-polarised): 2.3 min on 16 vCPUs (Intel Xeon).", "r²SCAN+rVV10+SOC single point with density of states (24 atoms, 30 k-points, 240-point k-mesh for the density of states): 3.6 min on 16 vCPUs (Intel Xeon).", "Together these used 9.4 vCPU-hours."]}}